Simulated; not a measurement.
{"formula": "Y3In3TiSe8", "space_group": "R-3m", "property": "orbital make-up of the electronic states", "method": {"name": "r²SCAN+rVV10, with Löwdin's projections of the states", "program": "our DFT code", "known_error": "In our tests on 61 crystals, our DFT code and VASP agreed within 0.05 eV on a centre and 1 point on a share nine times in ten, but another choice of orbitals often changes a share by 10 to 60% of itself, and typically moves a centre by 0.1 eV, or by 0.3 for an early metal's d and 0.7 for a metal's p."}, "notes": ["Our DFT code projects the states on free atoms' orbitals, made orthogonal by Löwdin's method, and our own script averages over energy, so counts and shares are approximate.", "A shell's centre is the mean energy of the middle 80% of its filled states, over all its element's atoms, and its marks are the means around their 10% and 90% points. Its count includes its share of the bonds, so a formally empty shell has one too.", "Energies are from the Fermi level, and states are counted down to −17 eV. A shell may have gaps between its marks, so its centre is a mean and needn't be a level. Weight in a distant band can pull a mark far out, and the centre too.", "Densities of states are of both spins, and are converged to about 5%, except beside narrow peaks and in dips. Those at the Fermi level are averaged over about 0.1 eV, so beside a steep edge they take in its tail.", "The rest of the states lies in shells that aren't named, such as most elements' outer s, or in no orbital, as between the atoms. Most metals' empty p shells aren't projected on, so their neighbours' counts and shares take in part of that weight.", "The d shell of Y is wide enough to take in part of the neighbours' states, so its weight in the filled states and at the Fermi level can be too high.", "These states are calculated without spin–orbit coupling, which would split In 5p and Se 4p."], "caution": "The crystal's structure or ground state is in some doubt; see the notes after the results.", "structure": {"cell": {"a": 8, "c": 22.684}, "sites": [["Y", "9d", 0.5, 0, 0.5], ["In", "9e", 0.5, 0, 0], ["Ti", "3b", 0, 0, 0.5], ["Se", "6c", 0, 0, 0.2384], ["Se", "18h", 0.1536, 0.8464, 0.5679]], "relaxed_in": "r²SCAN+rVV10", "starting_structure": "a calculated one from the Alexandria database"}, "values": {"filled_shells": {"Y 4d": {"electrons_per_atom": 1.8, "centre_eV": null, "lower_mark_eV": null, "upper_mark_eV": -1.7}, "In 5s": {"electrons_per_atom": 1.8, "centre_eV": -3.71, "lower_mark_eV": -6.2, "upper_mark_eV": -1.0}, "In 5p": {"electrons_per_atom": 1.0, "centre_eV": null, "lower_mark_eV": null, "upper_mark_eV": -2.7}, "Ti 3d": {"electrons_per_atom": 2.6, "centre_eV": -3.17, "lower_mark_eV": -6.6, "upper_mark_eV": -1.2}, "Se 4p": {"electrons_per_atom": 4.6, "centre_eV": -3.39, "lower_mark_eV": -5.1, "upper_mark_eV": -1.9}}, "states_at_the_fermi_level_per_eV_per_atom": 0.071, "mean_states_per_eV_per_atom_in_ranges_from_the_fermi_level": {"−1.5 to 0 eV": 0.2, "−0.3 to 0 eV": 0.033, "0 to 0.3 eV": 0.43, "0 to 1.5 eV": 0.43}, "shares_at_the_fermi_level_percent": {"Ti 3d": 59, "Y 4d": 15, "Se 4p": 14, "In 5s": 5, "In 5p": 3, "the rest": 4}, "states_at_the_fermi_level_per_eV_per_atom_of_its_element": {"Y 4d": 0.052, "In 5s": 0.019, "In 5p": 0.011, "Ti 3d": 0.63, "Se 4p": 0.019}}, "ground_state": {"method": "r²SCAN+rVV10", "program": "our DFT code", "energy_above_hull_meV_per_atom": 70, "magnetic_order": "none"}, "notes_on_the_results": {"notes": ["Part of Y 4d lies far down, among the s bands, which pull its lower mark down to −12.1 eV, and can pull its centre too, which comes out at −4.21 eV, so neither is given as a value.", "Part of In 5p lies far down, among the s bands, which pull its lower mark down to −13.5 eV, and can pull its centre too, which comes out at −5.71 eV, so neither is given as a value.", "Within 1.5 eV of the Fermi level the density of states, per eV and atom and averaged over about 0.1 eV, is highest (0.90) at +0.35 eV. It stays above half of that from +0.18 to +0.62 eV. Unaveraged, it is under 0.002, as in a gap or a very light band, from about +0.72 to +1.07 eV.", "The remaining notes are on the crystal's structure and ground state.", "The ground state's bands, in r²SCAN+rVV10, touch or overlap only slightly, and that functional can close a real gap."]}, "run_times": {"this_property": ["Our DFT code, r²SCAN+rVV10 single point with density of states (15 atoms, 5×5×5 k-mesh, 10×10×10 k-mesh for the density of states): 49 s on 16 vCPUs (AMD EPYC)."]}}